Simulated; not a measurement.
{"formula": "BiTiTaO6", "space_group": "P-31c", "property": "Bader charges", "method": {"name": "r²SCAN, with Bader's analysis of the density", "program": "our DFT code", "known_error": "In our tests on over 100 crystals, our DFT code's and VASP's mean charges of an element differed by 0.01 e in the median, and by about 0.3 e at most, in perchlorates, where our DFT code's match a calculation with all the electrons."}, "notes": ["A Bader charge is not an oxidation state: in a salt it's usually smaller, and in an alloy it also counts how the atoms share the space.", "Our own script averages the atoms' charges, and gives any maximum of the density on a bond between two like atoms of a non-metal or metalloid to those atoms.", "The values leave out spin–orbit coupling.", "The remaining notes are on the crystal's structure and ground state.", "With spin–orbit coupling a gap in r²SCAN is usually too narrow, so it needn't be nearer the real one than the gap without."], "values": {"mean_charges_e": {"Bi": 2.13, "Ti": 2.34, "Ta": 3.0, "O": -1.24}, "mean_basin_volumes_Å3": {"Bi": 17.7, "Ti": 6.8, "Ta": 9.0, "O": 13.9}}, "structure": {"cell": {"a": 5.217, "c": 9.897}, "sites": [["Bi", "2b", 0, 0, 0], ["Ti", "2c", "1/3", "2/3", 0.25], ["Ta", "2d", "2/3", "1/3", 0.25], ["O", "12i", 0.0032, 0.3707, 0.1413]], "relaxed_in": "r²SCAN", "starting_structure": "a calculated one from the Alexandria database"}, "ground_state": {"method": "r²SCAN", "program": "our DFT code", "energy_above_hull_meV_per_atom": 21, "magnetic_order": "none"}, "notes_on_the_results": {"notes": ["The remaining notes are on the crystal's structure and ground state.", "Without spin–orbit coupling, a wide gap in r²SCAN of an oxide of Bi is typically within about 10% of the measured edge of absorption."]}, "run_times": {"this_property": ["Our DFT code, r²SCAN single point with Bader charges (18 atoms, 196 k-points): 22 s on 4 vCPUs (AMD EPYC)."]}}